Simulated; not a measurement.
{"formula": "CaLaPdGe2", "space_group": "C2/m", "property": "Bader charges", "method": {"name": "r²SCAN, with Bader's analysis of the density", "program": "our DFT code", "known_error": "In our tests on over 100 crystals, our DFT code's and VASP's mean charges of an element differed by 0.01 e in the median, and by about 0.3 e at most, in perchlorates, where our DFT code's match a calculation with all the electrons."}, "notes": ["Sites are numbered by element in the order of the structure's list, and are given only where an element's atoms differ by 0.05 e or more.", "A Bader charge is not an oxidation state: in a salt it's usually smaller, and in an alloy it also counts how the atoms share the space.", "Our own script averages the atoms' charges, and gives any maximum of the density on a bond between two like atoms of a non-metal or metalloid to those atoms.", "Electrons between the atoms, as in an electride, count as an atom's unless the density has a maximum there."], "caution": "The crystal's structure or ground state is in some doubt; see the notes after the results.", "values": {"mean_charges_e": {"Ca": 1.39, "La": 1.41, "Pd": -0.92, "Ge": -0.94}, "charges_of_unlike_sites_e": {"Ge1": -0.59, "Ge2": -1.29}, "mean_basin_volumes_Å3": {"Ca": 14.0, "La": 24.1, "Pd": 24.3, "Ge": 26.4}}, "structure": {"cell": {"a": 10.791, "b": 4.473, "c": 10.821, "beta": 118.11}, "sites": [["Ca", "4i", 0.0256, 0, 0.3396], ["La", "4i", 0.1936, 0, 0.1153], ["Pd", "4i", 0.2652, 0, 0.6512], ["Ge", "4i", 0.3651, 0, 0.4401], ["Ge", "4i", 0.4859, 0, 0.1133]], "relaxed_in": "r²SCAN", "starting_structure": "a calculated one from the Open Quantum Materials Database"}, "ground_state": {"method": "r²SCAN", "program": "our DFT code", "energy_above_hull_meV_per_atom": 63, "magnetic_order": "none"}, "notes_on_the_results": {"notes": ["The remaining notes are on the crystal's structure and ground state.", "The crystal lies 63 meV per atom above another structure of this formula, one from OQMD in space group C2/m too but with its atoms arranged differently."]}, "run_times": {"this_property": ["Our DFT code, r²SCAN single point with Bader charges (10 atoms, 450 k-points): 26 s on 16 vCPUs (Intel Xeon)."]}}